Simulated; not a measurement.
{"formula": "Tm", "space_group": "P6_3/mmc", "property": "sound speeds, the Debye temperature, and rough estimates of the thermal conductivity", "method": {"name": "Christoffel's equation for sound, starting from the crystal as relaxed in RPBE", "program": "dft", "run_in": "RPBE", "by_quantity": ["Debye temperature, longitudinal speed of sound, transverse speed of sound: RPBE, from the elastic constants"], "in_general": "The elastic constants, from strained cells in the ground state's own method, give the speeds and the Debye temperature. Cahill's model gives the conductivity of a glass, and Slack's formula a rough one for the crystal, with no scattering calculated and the anharmonicity guessed from Poisson's ratio. In our test on 51 measured crystals, with r²SCAN's elastic constants, Slack's was typically off by a factor of 2.6, either way. The ground state's own program gives the stresses. Our own scripts fit the elastic constants to them, and apply the published formulas.", "caveats": ["Our PAW files hold the 4f electrons of Tm in the core, as those of a trivalent ion, so its 4f moments and levels are left out unless a method treats that shell by name."]}, "structure": {"cell": {"a": 3.61, "c": 5.615}, "sites": [["Tm", "2c", "1/3", "2/3", 0.25]], "relaxed_in": "RPBE", "starting_structure": "a measured one from the Crystallography Open Database"}, "values": {"longitudinal_sound_speed_of_a_polycrystal_in_km/s": 3.02, "shear_sound_speed_of_a_polycrystal_in_km/s": 1.8, "Debye_mean_of_the_sound_speeds_in_km/s": 2.0, "highest_sound_speed_in_any_direction_in_km/s": 3.1, "lowest_sound_speed_in_any_direction_in_km/s": 1.77, "acoustic_impedance_of_a_polycrystal_in_MRayl": 26.7, "Debye_temperature_from_the_elastic_constants_in_K": 188, "least_lattice_thermal_conductivity_at_300_K_by_Cahill's_model_in_W/(m_K)": 0.36, "lattice_thermal_conductivity_at_300_K_by_Slack's_formula_in_W/(m_K)": null}, "notes_on_the_results": {"notes": ["Sound, from the elastic constants by the DFT code's RPBE: in a polycrystal 3.02 km/s lengthwise and 1.80 in shear, from a bulk modulus of 42.2 GPa, a shear modulus of 28.8 GPa and a density of 8.85 g/cm³. Its acoustic impedance is 26.7 MRayl.", "The three waves' speeds in km/s are 3.04, 1.77 and 1.77 along a; 3.10, 1.77 and 1.77 along c. Over all directions they range from 1.77 to 3.10.", "Debye temperature: 188 K, from a mean speed of 2.00 km/s, which is over the single crystal's directions and weights the slowest waves most.", "Cahill's model gives 0.36 W/(m K) at 300 K for the conductivity that its lattice would have as a glass, which is roughly the least that it could have.", "In RPBE it is a metal, whose electrons carry and scatter heat, so Slack's estimate is left out."]}, "run_times": {"this_calculation": ["RPBE relaxation in a fixed cell for the elastic constants, 2 runs (2 atoms, 7,935 k-points, 1 step): 4 s each on 4 vCPUs (AMD EPYC).", "RPBE relaxation in a fixed cell for the elastic constants, 2 runs (2 atoms, 7,935 k-points, 3 steps): 14 to 24 s each on 16 vCPUs.", "Together these used 11 vCPU-minutes."]}}